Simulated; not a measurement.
{"formula": "C14H10N4", "space_group": "P-1", "property": "orbital make-up of the electronic states", "method": {"name": "r²SCAN+rVV10, with Löwdin's projections of the states", "program": "our DFT code", "known_error": "In our tests on 61 crystals, our DFT code and VASP agreed within 0.05 eV on a centre and 1 point on a share nine times in ten, but another choice of orbitals often changes a share by 10 to 60% of itself, and typically moves a centre by 0.1 eV, or by 0.3 for an early metal's d and 0.7 for a metal's p."}, "notes": ["Our DFT code projects the states on free atoms' orbitals, made orthogonal by Löwdin's method, and our own script averages over energy, so counts and shares are approximate.", "A shell's centre is the mean energy of the middle 80% of its filled states, over all its element's atoms, and its marks are the means around their 10% and 90% points. Its count includes its share of the bonds, so a formally empty shell has one too.", "Energies are from the valence-band top, and states are counted down to −12 eV. A shell may have gaps between its marks, so its centre is a mean and needn't be a level. Weight in a distant band can pull a mark far out, and the centre too.", "The shares of the highest filled and the lowest empty state are means over any states that are degenerate with them. Those within 0.3 eV can differ, since a flatter band nearby can outweigh that state.", "The rest of the states lies in shells that aren't named, such as most elements' outer s, or in no orbital, as between the atoms.", "The remaining notes are on the crystal's structure and ground state.", "In a crystal of molecules, the gap in r²SCAN+rVV10 was typically 35 to 45% narrower than by G₀W₀ in our tests."], "caution": "Some of these results are doubtful; see the notes after them.", "values": {"filled_shells": {"C 2p": {"electrons_per_atom": 2.8, "centre_eV": -4.99, "lower_mark_eV": -9.5, "upper_mark_eV": -1.4}, "H 1s": {"electrons_per_atom": 0.7, "centre_eV": -6.05, "lower_mark_eV": -10.1, "upper_mark_eV": -2.9}, "N 2p": {"electrons_per_atom": 3.3, "centre_eV": -3.75, "lower_mark_eV": -9.6, "upper_mark_eV": -0.3}}, "shares_within_0.3_eV_of_the_valence_band_top_percent": {"N 2p": 59, "C 2p": 20, "H 1s": 1, "the rest": 20}, "shares_within_0.3_eV_of_the_conduction_band_bottom_percent": {"C 2p": 66, "N 2p": 30, "H 1s": 1, "the rest": 4}, "shares_of_the_highest_filled_state_percent": {"N 2p": 56, "C 2p": 23, "H 1s": 1, "the rest": 20}, "shares_of_the_lowest_empty_state_percent": {"C 2p": 66, "N 2p": 29, "H 1s": 1, "the rest": 4}}, "structure": {"cell": {"a": 6.31, "b": 6.607, "c": 7.002, "alpha": 109.9, "beta": 90.33, "gamma": 107.26}, "sites": [["C", "2i", 0.0034, 0.3003, 0.1001], ["C", "2i", 0.1643, 0.1599, 0.7496], ["C", "2i", 0.2297, 0.3158, 0.1123], ["C", "2i", 0.3113, 0.238, 0.9271], ["C", "2i", 0.3453, 0.6004, 0.4657], ["C", "2i", 0.3672, 0.4094, 0.3108], ["C", "2i", 0.4771, 0.6898, 0.6526], ["H", "2i", 0.0741, 0.6456, 0.7617], ["H", "2i", 0.2165, 0.0999, 0.5985], ["H", "2i", 0.2312, 0.6841, 0.4357], ["H", "2i", 0.4845, 0.2417, 0.9196], ["H", "2i", 0.4652, 0.8419, 0.7703], ["N", "2i", 0.0494, 0.8482, 0.251], ["N", "2i", 0.1307, 0.7799, 0.0733]], "relaxed_in": "r²SCAN+rVV10", "starting_structure": "a measured one from the Crystallography Open Database"}, "ground_state": {"method": "r²SCAN+rVV10", "program": "our DFT code", "energy_above_hull_meV_per_atom": 289, "magnetic_order": "none"}, "notes_on_the_results": {"notes": ["What a shell has below the lowest energy that is counted, as in the 2s bands of N, O and F, is left out, so its count can be short. That limit may run through a band here, so the marks and centres of H 1s may depend on it.", "The remaining notes are on the crystal's structure and ground state.", "Its volume ends 6% smaller than in the measured structure from which it began. The calculation leaves out thermal and zero-point expansion."]}, "run_times": {"this_property": ["Our DFT code, r²SCAN+rVV10 single point with density of states (28 atoms, 100 k-points, 900-point k-mesh for the density of states): 36 s on 16 vCPUs (AMD EPYC)."]}}